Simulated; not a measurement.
{"formula": "Hf3Zr3TiN8", "space_group": "R-3m", "property": "band gap", "method": {"name": "HSE06, without phonons or spin–orbit coupling", "program": "dft", "known_error": "In our tests HSE06 closed several narrow gaps, of up to 0.3 eV, and an optical one of 0.75 eV. A zero can also be false where the real crystal has a lower symmetry."}, "notes": ["The calculation keeps the crystal's symmetry, so it could miss a gap that needs orbitals or charges to order, or atoms to pair."], "structure": {"cell": {"a": 6.339, "c": 15.615}, "sites": [["Hf", "9d", 0.5, 0, 0.5], ["Zr", "9e", 0.5, 0, 0], ["Ti", "3b", 0, 0, 0.5], ["N", "6c", 0, 0, 0.2474], ["N", "18h", 0.1581, 0.8419, 0.577]], "relaxed_in": "r²SCAN", "starting_structure": "a calculated one from the Alexandria database"}, "values": {"band_gap_eV": 0.0}, "ground_state": {"method": "r²SCAN", "program": "dft", "energy_above_hull_meV_per_atom": 15, "band_gap_eV": 0.0, "band_gap_with_spin_orbit_eV": 0.0, "magnetic_order": "none"}, "run_times": {"this_property": ["HSE06 single point with band energies (15 atoms, 108 k-points, bands at 10 k-points): 53 s on 16 vCPUs (AMD EPYC).", "HSE06 single point (15 atoms, 108 k-points): 25 s on 16 vCPUs (AMD EPYC).", "Together these used 21 vCPU-minutes."]}}